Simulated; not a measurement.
{"formula": "Dy2Ru2O7", "space_group": "Fd-3m", "property": "phonon spectrum", "method": {"name": "harmonic phonons by finite displacements in r²SCAN", "program": "Our DFT code for the forces and phonopy 4.13 for the interpolation, with our own scripts for the force constants and sums", "known_error": "In our tests of r²SCAN on magnetic insulators, mostly with a U, the highest optical frequency at Γ, without any longitudinal shift, was typically 1% from the measured one and at worst 35% (17 crystals), and the entropy, which lacks the spins' part, up to 22% too low (4)."}, "notes": ["The force constants are from frozen waves at 4 distinct wavevectors, on a superlattice that is at least 14 Å across.", "Its magnetic state has less symmetry than its space group, as has any distortion that comes with it, which can split modes, and where it makes two kinds of one named point, the softer is listed.", "The sums over the modes are given whether or not the crystal survives to each temperature, and leave out anharmonicity, thermal expansion and the spins' part.", "The sums also lack the part of the 4f electrons that are held in the core.", "An instability between the calculated wavevectors could be missed, as could a weak one to a uniform strain.", "The Debye temperature is that of a Debye spectrum with the same mean frequency, and can lie far from the usual one, which rests on the sound waves.", "The dispersion's lines are in the reciprocal axes of the conventional cell, and run from Γ up to the wave that doubles the primitive cell. A point with * is interpolated, which is least sure for the lowest branches, and can make a real mode imaginary. The moments make some equivalent directions unlike. Each line is only one of those, and its indices don't say which. Without the LO–TO splitting, its longitudinal modes may be too low at ζ = 0, and any interpolated point is less sure.", "Our tests of these vibrations against measurement had no crystal with a partly filled 4f shell in the core.", "The remaining notes are on the crystal's structure and ground state.", "Dy is calculated as trivalent, with its 4f electrons held in the core, so their moment and levels are left out. Its PAW file is pslibrary's, regenerated with an added f projector that was set by agreement with VASP.", "r²SCAN can choose the wrong magnetic order, or give one to a crystal that really has none."], "caution": "Some of these results are doubtful; see the notes after them.", "values": {"has_imaginary_modes": false, "highest_frequency_cm-1": 715, "optical_frequencies_at_gamma_cm-1": [62, 62, 63, 89, 90, 111, 113, 113, 140, 142, 142, 182, 186, 186, 224, 226, 240, 241, 241, 243, 259, 259, 264, 290, 313, 315, 315, 317, 328, 328, 333, 340, 340, 365, 377, 401, 404, 404, 423, 429, 429, 439, 474, 479, 485, 485, 489, 515, 542, 555, 555, 573, 573, 575, 578, 578, 582, 621, 627, 627, 697, 697, 699], "frequencies_at_zone_boundary_cm-1": {"L": [63, 67, 67, 78, 79, 95, 97, 117, 128, 129, 136, 137, 161, 173, 188, 188, 189, 190, 192, 214, 224, 227, 238, 246, 247, 265, 286, 300, 305, 307, 310, 329, 333, 340, 352, 355, 367, 369, 415, 417, 420, 423, 430, 430, 446, 459, 464, 467, 470, 485, 517, 527, 562, 562, 574, 582, 582, 588, 591, 605, 608, 626, 629, 697, 703, 704], "X": [69, 70, 83, 83, 88, 88, 112, 117, 117, 117, 147, 152, 178, 178, 193, 194, 194, 198, 198, 199, 199, 200, 209, 217, 272, 272, 285, 285, 305, 305, 308, 320, 333, 340, 359, 371, 379, 394, 394, 395, 430, 430, 436, 438, 438, 447, 465, 467, 467, 477, 510, 539, 566, 572, 572, 577, 581, 586, 586, 600, 613, 629, 666, 666, 704, 715]}, "dispersion_cm-1": {"(ζ, 0, 0)": {"ζ = 0": [0, 0, 0, 62, 62, 63, 89, 90, 111, 113, 113, 140, 142, 142, 182, 186, 186, 224, 226, 240, 241, 241, 243, 259, 259, 264, 290, 313, 315, 315, 317, 328, 328, 333, 340, 340, 365, 377, 401, 404, 404, 423, 429, 429, 439, 474, 479, 485, 485, 489, 515, 542, 555, 555, 573, 573, 575, 578, 578, 582, 621, 627, 627, 697, 697, 699], "ζ = 1/2*": [49, 49, 68, 69, 70, 88, 92, 103, 122, 125, 139, 139, 143, 161, 172, 174, 186, 214, 222, 223, 223, 231, 240, 243, 253, 274, 279, 302, 308, 310, 318, 322, 326, 329, 349, 352, 377, 387, 394, 401, 420, 426, 433, 434, 443, 460, 472, 472, 478, 482, 520, 534, 541, 562, 569, 576, 582, 589, 593, 600, 609, 616, 622, 690, 702, 707], "ζ = 1": [70, 70, 81, 83, 87, 87, 112, 114, 118, 119, 148, 149, 178, 179, 190, 195, 196, 198, 201, 202, 202, 202, 209, 215, 270, 270, 289, 291, 297, 298, 305, 307, 333, 334, 362, 365, 382, 387, 395, 406, 417, 431, 432, 440, 440, 441, 465, 470, 471, 472, 502, 517, 560, 565, 575, 582, 582, 584, 592, 596, 614, 620, 658, 664, 708, 713]}, "(ζ, ζ, 0)": {"ζ = 0": [0, 0, 0, 62, 62, 63, 89, 90, 111, 113, 113, 140, 142, 142, 182, 186, 186, 224, 226, 240, 241, 241, 243, 259, 259, 264, 290, 313, 315, 315, 317, 328, 328, 333, 340, 340, 365, 377, 401, 404, 404, 423, 429, 429, 439, 474, 479, 485, 485, 489, 515, 542, 555, 555, 573, 573, 575, 578, 578, 582, 621, 627, 627, 697, 697, 699], "ζ = 1/2*": [61, 66, 67, 72, 81, 89, 100, 111, 125, 132, 137, 146, 150, 169, 173, 174, 188, 199, 215, 220, 221, 225, 237, 243, 244, 273, 282, 293, 298, 307, 317, 319, 335, 337, 351, 358, 368, 383, 398, 416, 423, 423, 427, 430, 447, 460, 462, 470, 475, 478, 516, 532, 557, 561, 576, 576, 585, 585, 590, 591, 611, 622, 632, 693, 700, 708], "ζ = 1": [69, 70, 83, 83, 88, 88, 112, 117, 117, 117, 147, 152, 178, 178, 193, 194, 194, 198, 198, 199, 199, 200, 209, 217, 272, 272, 285, 285, 305, 305, 308, 320, 333, 340, 359, 371, 379, 394, 394, 395, 430, 430, 436, 438, 438, 447, 465, 467, 467, 477, 510, 539, 566, 572, 572, 577, 581, 586, 586, 600, 613, 629, 666, 666, 704, 715]}, "(ζ, ζ, ζ)": {"ζ = 0": [0, 0, 0, 62, 62, 63, 89, 90, 111, 113, 113, 140, 142, 142, 182, 186, 186, 224, 226, 240, 241, 241, 243, 259, 259, 264, 290, 313, 315, 315, 317, 328, 328, 333, 340, 340, 365, 377, 401, 404, 404, 423, 429, 429, 439, 474, 479, 485, 485, 489, 515, 542, 555, 555, 573, 573, 575, 578, 578, 582, 621, 627, 627, 697, 697, 699], "ζ = 1/4*": [45, 45, 62, 70, 71, 84, 93, 94, 119, 121, 138, 139, 141, 158, 178, 179, 182, 216, 217, 230, 232, 233, 243, 251, 252, 272, 280, 305, 309, 312, 318, 325, 330, 337, 345, 348, 368, 374, 409, 415, 416, 421, 426, 431, 445, 464, 474, 476, 479, 486, 530, 531, 537, 564, 572, 580, 581, 583, 586, 599, 615, 617, 627, 697, 700, 703], "ζ = 1/2": [63, 67, 67, 78, 79, 95, 97, 117, 128, 129, 136, 137, 161, 173, 188, 188, 189, 190, 192, 214, 224, 227, 238, 246, 247, 265, 286, 300, 305, 307, 310, 329, 333, 340, 352, 355, 367, 369, 415, 417, 420, 423, 430, 430, 446, 459, 464, 467, 470, 485, 517, 527, 562, 562, 574, 582, 582, 588, 591, 605, 608, 626, 629, 697, 703, 704]}}, "density_of_states": {"bin_width_cm-1": 40, "percent_of_modes": [0, 7, 6, 7, 8, 9, 4, 8, 6, 5, 8, 8, 3, 2, 11, 5, 1, 4]}, "mean_frequency_cm-1": 349, "mean_frequency_by_element_cm-1": {"Dy": 124, "Ru": 246, "O": 443}, "debye_temperature_of_the_mean_frequency_K": 670, "widest_gap_cm-1": 13, "branch_groups": [{"branches": 50, "range_cm-1": [0, 489], "kinetic_energy_percent": {"O": 53, "Dy": 24, "Ru": 23}}, {"branches": 16, "range_cm-1": [502, 715], "kinetic_energy_percent": {"O": 96}}], "zero_point_energy_meV_per_atom": 64.9, "vibrational_free_energy_meV_per_atom": {"50 K": 65, "100 K": 63, "200 K": 54, "298 K": 37, "600 K": -51, "1000 K": -223}, "vibrational_entropy_J_per_K_mol_atoms": {"50 K": 1.4, "100 K": 5.0, "200 K": 12.9, "298 K": 19.8, "600 K": 34.9, "1000 K": 47.1}, "isochoric_heat_capacity_J_per_K_mol_atoms": {"50 K": 3.0, "100 K": 7.8, "200 K": 15.2, "298 K": 19.3, "600 K": 23.2, "1000 K": 24.3}, "isochoric_specific_heat_at_298_K_J_per_g_K": 0.331, "mean_on_site_force_constant_N_per_m": {"Dy": 198, "Ru": 447, "O": 205}, "rms_displacement_along_one_axis_at_298_K_Å": {"Dy": 0.073, "Ru": 0.051, "O": 0.071}, "rms_displacement_along_one_axis_at_0_K_Å": {"Dy": 0.032, "Ru": 0.029, "O": 0.053}}, "structure": {"origin_choice": 2, "cell": {"a": 10.139}, "sites": [["Dy", "16c", 0, 0, 0], ["Ru", "16d", 0.5, 0.5, 0.5], ["O", "8a", 0.125, 0.125, 0.125], ["O", "48f", 0.4134, 0.125, 0.125]], "relaxed_in": "r²SCAN", "starting_structure": "a calculated one from the Materials Project"}, "ground_state": {"method": "r²SCAN", "program": "our DFT code", "energy_above_hull_meV_per_atom": 0, "magnetic_order_without_4f_moments": "antiferromagnetic", "kind_of_order_is_decided_in_this_method": false}, "notes_on_the_results": {"notes": ["With so small a gap the electrons are smeared by 0.15 eV, as a metal's are, which can put some of them across it.", "The band gap in r²SCAN is too small for Born charges, so the LO–TO splitting is left out near Γ, and the top of each band of modes may be too low. So may the highest frequency, and any gap between the bands may be too wide or not be real.", "The zone's boundary is listed only where a wave doubles the cell. The softest mode there has 99% of its kinetic energy on Dy, and moves the atoms mostly across the wavevector. Dy moves furthest.", "The forces are those of its calculated antiferromagnetic order at 0 K.", "The remaining notes are on the crystal's structure and ground state.", "The magnetic order is undecided, since the states that were compared may fill their orbitals differently.", "In its magnetic order, a distortion shifts atoms by up to 0.02 Å, which is averaged out in the structure that is given.", "Without a U, the gap in r²SCAN of a compound with moments on an open d shell can be several times too narrow.", "The ground state leaves out spin–orbit coupling, which is strong on Ru, and can change or remove the moments, and with them the order and any gap."]}, "run_times": {"this_property": ["Our DFT code, r²SCAN single point, 82 runs (spin-polarised): from 66 s (44 atoms, 108 k-points) to 4.5 min (88 atoms, 54 k-points) on 16 vCPUs, summing to 4.1 h.", "phonopy, phonon spectrum and thermal properties from given force constants (22 atoms): 2 s on 4 vCPUs (AMD EPYC).", "phonopy, phonon density of states from given force constants (22 atoms): 2 s on 4 vCPUs (AMD EPYC).", "phonopy, phonon dispersion from given force constants (22 atoms): 2 s on 4 vCPUs (AMD EPYC).", "Together these used 66 vCPU-hours."]}}